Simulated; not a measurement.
{"formula": "K2CuNbS4", "space_group": "Fddd", "property": "orbital make-up of the electronic states", "method": {"name": "r²SCAN+rVV10, with Löwdin's projections of the states", "program": "our DFT code", "known_error": "In our tests on 61 crystals, our DFT code and VASP agreed within 0.05 eV on a centre and 1 point on a share nine times in ten, but another choice of orbitals often changes a share by 10 to 60% of itself, and typically moves a centre by 0.1 eV, or by 0.3 for an early metal's d and 0.7 for a metal's p."}, "notes": ["Our DFT code projects the states on free atoms' orbitals, made orthogonal by Löwdin's method, and our own script averages over energy, so counts and shares are approximate.", "A shell's centre is the mean energy of the middle 80% of its filled states, over all its element's atoms, and its marks are the means around their 10% and 90% points. Its count includes its share of the bonds, so a formally empty shell has one too.", "Energies are from the valence-band top, and states are counted down to −12 eV, or −17 for K 3p, Nb 4d and S 3p. A shell may have gaps between its marks, so its centre is a mean and needn't be a level. Weight in a distant band can pull a mark far out, and the centre too.", "The shares of the highest filled and the lowest empty state are means over any states that are degenerate with them. Those within 0.3 eV can differ, since a flatter band nearby can outweigh that state.", "The rest of the states lies in shells that aren't named, such as most elements' outer s, or in no orbital, as between the atoms. Most metals' empty p shells aren't projected on, so their neighbours' counts and shares take in part of that weight.", "The remaining notes are on the crystal's structure and ground state.", "A crystal with this formula and space group has been made, but this one began from another, predicted structure, and needn't have the same arrangement of atoms.", "r²SCAN+rVV10 puts Cu's and Ag's filled d levels too high, so such a compound's gap is typically 0.6 to 1.1 eV too narrow, and can close."], "values": {"filled_shells": {"K 3p": {"electrons_per_atom": 6.0, "centre_eV": -13.91, "lower_mark_eV": -14.0, "upper_mark_eV": -13.7}, "Cu 3d": {"electrons_per_atom": 9.6, "centre_eV": -2.34, "lower_mark_eV": -3.8, "upper_mark_eV": -0.8}, "Nb 4d": {"electrons_per_atom": 4.0, "centre_eV": null, "lower_mark_eV": null, "upper_mark_eV": -1.5}, "S 3p": {"electrons_per_atom": 4.8, "centre_eV": -2.79, "lower_mark_eV": -4.2, "upper_mark_eV": -0.8}}, "shares_within_0.3_eV_of_the_valence_band_top_percent": {"S 3p": 69, "Cu 3d": 26, "Nb 4d": 3, "the rest": 2}, "shares_within_0.3_eV_of_the_conduction_band_bottom_percent": {"Nb 4d": 61, "S 3p": 26, "Cu 3d": 1, "the rest": 12}, "shares_of_the_highest_filled_state_percent": {"S 3p": 72, "Cu 3d": 24, "Nb 4d": 2, "the rest": 2}, "shares_of_the_lowest_empty_state_percent": {"Nb 4d": 63, "S 3p": 19, "Cu 3d": 1, "the rest": 16}}, "structure": {"origin_choice": 2, "cell": {"a": 5.49, "b": 13.035, "c": 22.841}, "sites": [["K", "16g", 0.125, 0.125, 0.3029], ["Cu", "8a", 0.125, 0.125, 0.125], ["Nb", "8b", 0.125, 0.125, 0.625], ["S", "32h", 0.1237, 0.273, 0.8192]], "relaxed_in": "r²SCAN+rVV10", "starting_structure": "a calculated one from the Alexandria database"}, "ground_state": {"method": "r²SCAN+rVV10", "program": "our DFT code", "energy_above_hull_meV_per_atom": 7, "magnetic_order": "none"}, "notes_on_the_results": {"notes": ["Part of Nb 4d lies far down, among the s bands, which pull its lower mark down to −9.0 eV, and can pull its centre too, which comes out at −3.44 eV, so neither is given as a value.", "The highest energy at which K 3p holds most of the states is −13.78 eV, and the next band begins 0.45 eV above that.", "The remaining notes are on the crystal's structure and ground state.", "The crystal lies 7 meV per atom above another structure of this formula, a measured one (COD 8103944) in space group Fddd too but with its atoms arranged differently."]}, "run_times": {"this_property": ["Our DFT code, r²SCAN+rVV10 single point with density of states (16 atoms, 5×5×5 k-mesh, 11×11×11 k-mesh for the density of states): 62 s on 16 vCPUs (Intel Xeon)."]}}